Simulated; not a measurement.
{"title": "Selective deposition: a molecule's loss from a full layer of C₆H₆ [benzene] on bare W(110), by H₂O [water]", "notation": "A star marks what is bound to the surface. Where an atom or a bond is called the face's, it may be the layer's.", "scope": "Only a few sorts of loss were searched, and “the by-product” is whatever leaves the layer. The co-reactant has to react within the layer. Any that splits elsewhere on the metal and diffuses in is left out. No other isomer of what leaves was searched.", "series": [{"series": "Selective deposition: a molecule's loss from a layer of C₆H₆ [benzene] on each surface, by H₂O [water]", "what_changes": "the surface"}, {"series": "Selective deposition: a molecule's loss from a layer of each inhibitor on bare W(110), by H₂O [water]", "what_changes": "the inhibitor"}, {"series": "Selective deposition: a molecule's loss from a layer of C₆H₆ [benzene] on bare W(110), by each co-reactant", "what_changes": "the co-reactant"}], "method": {"slab": "The slab was cut from the bulk crystal, with 4 atomic layers. The lowest 2 are held at the bulk's places. Its pattern was then repeated in a wider cell. It carries a layer of C₆H₅ from C₆H₆, held by C–W bonds (C₆H₆ → C₆H₅* + ½ H₂), with 4 in the cell, or 2.7 per nm². Learned potentials proposed that packing, and it's full by our own criterion. For each sort of loss up to three molecules were tried, from the half that the potential finds better held (or the nearest pairs, for a disulfide), and the easiest is given. A weaker one may go sooner, and the last ones later. For this record DFT relaxed all but the 42 held atoms of the slab's 128 (W₈₄C₂₄H₂₀), in a periodic cell of 12.94 by 12.94 Å at 118° (1.48 nm²) that is 25 Å high.", "dft": "Plane-wave PAW DFT, with a cutoff of 540 eV (around which the plane waves fade out), a 2×2 mesh of k-points shifted from Γ by 0.5 and 0.5 of a step, Gaussian smearing of 0.2 eV and a dipole correction. Each gas is one molecule in a box, at the same cutoff. Structures were converged on r²SCAN+rVV10's own forces, to 0.03 eV/Å unless a doubt says otherwise, by our optimiser, in which a learned potential only chooses the next point. Each energy is then a single point with a search for lower electronic states, magnetic ones included. The values in optB88-vdW, rev-vdW-DF2 and RPBE are such single points on r²SCAN+rVV10's structures, and not those methods' own minima or saddles. RPBE has no dispersion term, so can put a state that dispersion binds, as it does a large adsorbed molecule, far too high.", "search_for_poses": "The bound state is the lowest unreacted one that the searches for reactions met, so only places near the reacting sites were tried.", "search_for_reactions": "The sorts of reaction were chosen by rule, from the molecule's groups and the face's sites. Each was searched with the potential PET-MAD (PET-MAD-S 1.6, learned from r²SCAN without spin), with D3(BJ) added, from many docked starts at a few sites of each kind, by climbing from half-made bonds and by driving them. DFT followed the likeliest paths of the likeliest sorts, going by their tops and by how firmly their products are held. A product is its own path's, and a lower one may lie at another site. A saddle has a negative curvature in DFT, and was followed down on both sides. No barrier was searched for between the gas, the bound state and a path's own start. A lower path, or another reaction altogether, may exist.", "warnings": "The optimiser's points go through the program's interface for dynamics, which can warn of a trajectory's energy whenever the search jumps to an unrelated structure. A real change of electronic state at a given structure shows against its single point, and is then listed as a doubt.", "states": "All of these are r²SCAN+rVV10's, unless a key names another method. An atom's number is its place in the cell, and a bonded neighbour is any atom within about 1.3 times the sum of the covalent radii, which at a saddle can be a mere contact. Energies count from the surface before the step, with any arriving gas far away. An imaginary wavenumber is from DFT's curvature along a direction that the optimiser's model gave, so its size is a lower limit. Where a molecule has no bound empty level, its LUMO is a state of its box. A d band's centre is taken from 10 eV below the Fermi level to 5 eV above. The dipole is the whole cell's, and is positive where its positive end is on top. Lists of vibrations hold the other atoms still, and so can give a smaller imaginary one. Positions are those of the molecule and the atoms that hold it, with the vacuum along +z."}, "known_errors": ["This method's transition states missed our check against measurements: r²SCAN+rVV10 put 18 of 19, mostly of small molecules on silicon and metals, lower against the gas than experiments do, and was off by 0.38 eV on average (76% of their mean size, or 3.7 decades in a rate at 250 °C), and rev-vdW-DF2 by 0.30 eV (59%). A second check judged r²SCAN+rVV10's mean errors by pass marks that we fixed beforehand. Its measurements are mostly of small molecules, and its desorptions mostly of weakly bound ones, near 200 K. The 55 free-energy barriers to desorption from metals were 22% off, mostly too high, which passes, but is no better than guessing one value for all (rev-vdW-DF2 was 30% off, mostly too low, and misses). Without Au and Ag r²SCAN+rVV10's error is 32%, which would miss. The 31 on bare oxides and graphite were 18% off, which passes (rev-vdW-DF2 was 29% off, and misses). The 20 prefactors of desorption were 1.5 decades off, mostly too high, which only just passes, but is no better than guessing one value for all. The 16 free-energy barriers to a first reaction on metals were 26% off, mostly too low, which misses (rev-vdW-DF2 was 26% off, mostly too low, and misses). The 14 free-energy barriers to a layer's decomposition on metals were 51% off, mostly too high, which misses, and is no better than guessing one value for all (rev-vdW-DF2 was 50% off, and misses). The worst was four times too high, in a perfect layer that left its fragments no free site, and 3 more layers gave no value. The 10 chances that a precursor reacts at a collision were 4.2 decades off, too high in 8, which misses, and is no better than guessing one value for all (rev-vdW-DF2 was 4.0 decades off, too high in 8, and misses). About half of those references are our estimates from the dose that saturates a face, whereas the calculation is for its best site. The 12 chances that H₂ or CH₄ reacts at a collision with a metal were 1.6 decades off, too high in 12, which passes (rev-vdW-DF2 was 1.0 decades off, too high in 10, and passes). The 43 full layers' densities were 27% off, which misses. On metals the outcome was right for 42 of 43 molecules that react on heating, and 18 of 27 that leave whole, which misses. Another 5 of its slowest cases hadn't ended. No rate was checked for a precursor of Mo, Ru or Hf, on a native oxide, or for any precursor on a layer.", "Outside the rates, energies are electronic ones, extrapolated to no smearing, with no zero-point, thermal or entropy terms and no spin–orbit coupling. They hold for this slab and coverage, and the slab's size wasn't varied for this case.", "The layer is one small, perfect patch, and its neighbours' rearranging adds noise to every energy. A molecule beside a gap, a step or an earlier loss may go much sooner. One that has made further bonds to the face or to its neighbours, which this layer leaves out, may go much later.", "These are calculated steps on ideal slabs, and no forecast of whether or where a film grows, even where the methods agree. A rule that we built on such steps called 22 of 50 published cases of selective deposition rightly (44%), where always saying “no selectivity” gets 25."], "doubts": ["Some of these results are doubtful; see the notes after them."], "binding": {"value": {"quantity": "adsorption energy, which is negative where it binds. With its sign turned it's the barrier to desorption, if none lies in the way of adsorption", "eV": {"r²SCAN+rVV10": -0.39, "optB88-vdW": -0.26, "rev-vdW-DF2": -0.29, "RPBE": 0.46}, "agreement": "The slab's 3 methods with dispersion agree on the sign, and span 0.13 eV, or 33% of r²SCAN+rVV10's value. RPBE, without dispersion, has the opposite sign to r²SCAN+rVV10."}, "held_by": "1 bond between its O and the face's W", "shortest_distances_Å": {"its O to the face's W": 2.34}, "its_most_stretched_bond": "O–H, by 5%", "states": {"the surface alone": {"bonded_neighbours_Å": {"W81": "C87 2.10, 10 W at 2.64 to 3.26", "C87": "C88 1.46, C86 1.47, W81 2.10, W76 2.42, W77 2.59"}, "bader_charges_e": {"W81": 0.37, "C87": -0.54}, "work_function_eV": 3.51, "d_band_centres_from_the_fermi_level_eV": {"W81": -0.44}, "dipole_e_Å": 1.27}, "the free molecule": {"bonded_neighbours_Å": {"O129": "H130 0.96, H131 0.96", "H130": "O129 0.96"}, "bader_charges_e": {"O129": -1.13, "H130": 0.57}, "homo_lumo_gap_eV": {"r²SCAN+rVV10": 7.22}}, "the bound molecule": {"bonded_neighbours_Å": {"W81": "O129 2.34, 10 W at 2.65 to 3.15", "C87": "C86 1.47, C88 1.47, W76 2.16, W77 2.35", "O129": "H131 0.98, H130 1.00, W81 2.34", "H130": "O129 1.00"}, "bader_charges_e": {"W81": 0.24, "C87": -0.59, "O129": -1.23, "H130": 0.58, "sum over the atoms from the gas": -0.06}, "work_function_eV": 3.48, "dipole_e_Å": 1.29}}, "vibrations": {"method": "r²SCAN+rVV10, harmonic, with imaginary wavenumbers written as negative", "moving_atoms": "H3O", "zero_point_energy_less_the_reactants_eV": 0.1, "wavenumbers_per_cm": [3326, 3084, 2917, 1612, 1182, 864, 826, 786, 590, 269, 235, 201]}, "positions_Å": "W76 10.23 1.59 12.65; W77 10.07 4.38 12.67; W81 12.74 2.72 12.66; C86 10.26 4.12 14.83; C87 9.80 2.80 14.38; C88 8.43 2.42 14.78; O129 12.44 2.16 14.92; H130 11.44 2.15 14.92; H131 12.68 1.21 14.89"}, "reactions": [{"sort": "the group's replacement by the co-reactant", "equation": "C₆H₅* + H₂O → C₆H₆ + OH*", "reacting_bonds": {"where_the_path's_search_began": "at a W atom bonded to three C and ten W, for the second molecule that was tried", "bonds_to_form": ["H130–C87"], "bonds_to_break": ["O129–H130"], "pairs_that_the_search_drew_together": ["O129–W76"], "bonds_free_to_break_or_stay": ["C85–W77", "C86–W77", "C86–W82", "C87–W76", "C87–W77", "C87–W81", "C88–W76", "C89–W76", "C90–W73", "C90–W77"]}, "outcome": "One saddle was found on the path.", "values": [{"quantity": "barrier, from the bound molecule to the highest saddle", "eV": {"r²SCAN+rVV10": 0.1, "optB88-vdW": 0.11, "rev-vdW-DF2": 0.1, "RPBE": 0.14}, "agreement": "The slab's 3 methods with dispersion span 0.01 eV, or 10% of r²SCAN+rVV10's value."}, {"quantity": "energy of the highest saddle, from the reactants apart", "eV": {"r²SCAN+rVV10": -0.29, "optB88-vdW": -0.15, "rev-vdW-DF2": -0.19, "RPBE": 0.6}, "agreement": "The slab's 3 methods with dispersion agree on the sign, and span 0.14 eV, or 48% of r²SCAN+rVV10's value. RPBE, without dispersion, has the opposite sign to r²SCAN+rVV10."}, {"quantity": "reaction energy with all the products on the surface, from the reactants apart", "eV": {"r²SCAN+rVV10": -0.86, "optB88-vdW": -0.78, "rev-vdW-DF2": -0.75, "RPBE": 0.06}, "agreement": "The slab's 3 methods with dispersion agree on the sign, and span 0.11 eV, or 13% of r²SCAN+rVV10's value. RPBE, without dispersion, has the opposite sign to r²SCAN+rVV10."}, {"quantity": "reaction energy with the by-product in the gas, from the reactants apart", "eV": {"r²SCAN+rVV10": 0.58, "optB88-vdW": 0.05, "rev-vdW-DF2": 0.35, "RPBE": -0.93}, "agreement": "The slab's 3 methods with dispersion agree on the sign, and span 0.53 eV, or 91% of r²SCAN+rVV10's value. RPBE, without dispersion, has the opposite sign to r²SCAN+rVV10."}, {"quantity": "desorption energy of the by-product, which includes the surface's relaxation afterwards, with no barrier searched for", "eV": {"r²SCAN+rVV10": 1.45, "optB88-vdW": 0.83, "rev-vdW-DF2": 1.1, "RPBE": -0.98}, "agreement": "The slab's 3 methods with dispersion agree on the sign, and span 0.62 eV, or 43% of r²SCAN+rVV10's value. RPBE, without dispersion, has the opposite sign to r²SCAN+rVV10."}], "states": [{"state": "the path's start", "is": "a minimum", "energy_eV": -0.39, "lengths_Å": {"H130–C87": 1.84, "O129–H130": 1.0, "O129–W76": 3.22, "C85–W77": 2.35, "C86–W77": 2.19, "C86–W82": 3.48, "C87–W76": 2.16, "C87–W77": 2.35, "C87–W81": 3.41, "C88–W76": 2.91, "C89–W76": 4.07, "C90–W73": 2.44, "C90–W77": 2.97}, "bonded_neighbours_Å": {"W73": "C89 2.24, C88 2.38, C90 2.44, 10 W at 2.68 to 3.23", "W76": "C87 2.16, 10 W at 2.68 to 3.23", "W77": "C86 2.19, C85 2.35, C87 2.35, 10 W at 2.68 to 3.18", "W81": "O129 2.34, 10 W at 2.65 to 3.15", "W82": "10 W at 2.61 to 3.12", "C85": "H91 1.10, C86 1.44, C90 1.49, W77 2.35", "C86": "H92 1.08, C85 1.44, C87 1.47, W77 2.19", "C87": "C86 1.47, C88 1.47, W76 2.16, W77 2.35", "C88": "H93 1.09, C89 1.41, C87 1.47, W73 2.38", "C89": "H94 1.08, C88 1.41, C90 1.45, W73 2.24", "C90": "H95 1.10, C89 1.45, C85 1.49, W74 2.43, W73 2.44", "O129": "H131 0.98, H130 1.00, W81 2.34", "H130": "O129 1.00"}, "bader_charges_e": {"W73": 0.35, "W76": 0.32, "W77": 0.36, "W81": 0.24, "W82": 0.03, "C85": -0.23, "C86": -0.21, "C87": -0.59, "C88": -0.21, "C89": -0.2, "C90": -0.29, "O129": -1.23, "H130": 0.58, "sum over the atoms from the gas": -0.06}, "work_function_eV": 3.48, "dipole_e_Å": 1.29, "other_bonds_since_the_reactants": "W73–C88, W73–C89, W74–C90 and W81–O129 formed"}, {"state": "the saddle", "is": "a saddle", "energy_eV": -0.29, "lengths_Å": {"H130–C87": 1.43, "O129–H130": 1.19, "O129–W76": 3.1, "C85–W77": 2.34, "C86–W77": 2.19, "C86–W82": 3.44, "C87–W76": 2.23, "C87–W77": 2.36, "C87–W81": 3.35, "C88–W76": 2.84, "C89–W76": 3.99, "C90–W73": 2.44, "C90–W77": 2.95}, "angles_deg": {"O129–H130–C87": 155, "W76–C87–H130": 79, "W77–C87–H130": 111, "W81–C87–H130": 49}, "imaginary_wavenumber_per_cm": 1065, "bonded_neighbours_Å": {"W73": "C89 2.22, C88 2.43, C90 2.44, 10 W at 2.67 to 3.23", "W76": "C87 2.23, 10 W at 2.67 to 3.23", "W77": "C86 2.19, C85 2.34, C87 2.36, 10 W at 2.67 to 3.19", "W81": "O129 2.19, 10 W at 2.64 to 3.16", "W82": "10 W at 2.60 to 3.13", "C85": "H91 1.10, C86 1.43, C90 1.49, W77 2.34", "C86": "H92 1.08, C85 1.43, C87 1.47, W77 2.19", "C87": "C86 1.47, C88 1.48, W76 2.23, W77 2.36", "C88": "H93 1.09, C89 1.42, C87 1.48, W73 2.43", "C89": "H94 1.08, C88 1.42, C90 1.46, W73 2.22", "C90": "H95 1.10, C89 1.46, C85 1.49, W74 2.42, W73 2.44", "O129": "H131 0.97, H130 1.19, W81 2.19", "H130": "O129 1.19"}, "bader_charges_e": {"W73": 0.34, "W76": 0.28, "W77": 0.35, "W81": 0.33, "W82": 0.03, "C85": -0.24, "C86": -0.2, "C87": -0.59, "C88": -0.21, "C89": -0.21, "C90": -0.3, "O129": -1.21, "H130": 0.47}, "work_function_eV": 3.5, "dipole_e_Å": 1.28, "other_bonds_since_the_reactants": "W74–C90 formed"}, {"state": "the path's end", "is": "a minimum", "energy_eV": -0.86, "lengths_Å": {"H130–C87": 1.1, "O129–H130": 1.97, "O129–W76": 3.23, "C85–W77": 2.35, "C86–W77": 2.21, "C86–W82": 3.51, "C87–W76": 2.4, "C87–W77": 2.4, "C87–W81": 3.45, "C88–W76": 2.97, "C89–W76": 4.09, "C90–W73": 2.45, "C90–W77": 2.97}, "bonded_neighbours_Å": {"W73": "C89 2.22, C88 2.42, C90 2.45, 10 W at 2.67 to 3.24", "W76": "C87 2.40, 10 W at 2.64 to 3.24", "W77": "C86 2.21, C85 2.35, C87 2.40, 10 W at 2.66 to 3.22", "W81": "O129 1.98, 10 W at 2.66 to 3.23", "W82": "10 W at 2.60 to 3.12", "C85": "H91 1.10, C86 1.43, C90 1.49, W77 2.35", "C86": "H92 1.08, C85 1.43, C87 1.46, W77 2.21", "C87": "H130 1.10, C86 1.46, C88 1.47, W76 2.40, W77 2.40", "C88": "H93 1.08, C89 1.41, C87 1.47, W73 2.42", "C89": "H94 1.08, C88 1.41, C90 1.46, W73 2.22", "C90": "H95 1.10, C89 1.46, C85 1.49, W74 2.38, W73 2.45", "O129": "H131 0.97, W81 1.98", "H130": "C87 1.10"}, "bader_charges_e": {"W73": 0.33, "W76": 0.15, "W77": 0.33, "W81": 0.5, "W82": 0.03, "C85": -0.24, "C86": -0.18, "C87": -0.33, "C88": -0.2, "C89": -0.2, "C90": -0.3, "O129": -1.19, "H130": 0.09}, "work_function_eV": 3.47, "dipole_e_Å": 1.3, "other_bonds_since_the_reactants": "W73–C88, W73–C89, W74–C90 and W81–O129 formed"}, {"state": "the surface after the step", "is": "a minimum", "lengths_Å": {"O129–W76": 2.13}, "bonded_neighbours_Å": {"W73": "10 W at 2.66 to 3.16", "W76": "O129 2.13, 10 W at 2.65 to 3.21", "W77": "10 W at 2.63 to 3.13", "W81": "O129 2.15, 10 W at 2.67 to 3.22", "W82": "10 W at 2.59 to 3.11", "O129": "H131 0.97, W76 2.13, W81 2.15"}, "bader_charges_e": {"W73": -0.06, "W76": 0.27, "W77": -0.06, "W81": 0.3, "W82": -0.03, "O129": -1.22}, "work_function_eV": 3.71, "dipole_e_Å": 1.1, "other_bonds_since_the_reactants": "W81–O129 formed"}, {"state": "the leaving gas", "is": "a molecule of C₆H₆", "lengths_Å": {"H130–C87": 1.08}, "bonded_neighbours_Å": {"C85": "H91 1.08, C86 1.39, C90 1.39", "C86": "H92 1.08, C87 1.39, C85 1.39", "C87": "H130 1.08, C86 1.39, C88 1.39", "C88": "H93 1.08, C87 1.39, C89 1.39", "C89": "H94 1.08, C90 1.39, C88 1.39", "C90": "H95 1.08, C89 1.39, C85 1.39", "H130": "C87 1.08"}, "bader_charges_e": {"C85": -0.01, "C86": -0.01, "C87": -0.01, "C88": -0.01, "C89": -0.01, "C90": -0.01, "H130": 0.01}, "homo_lumo_gap_eV": {"r²SCAN+rVV10": 5.53}}], "vibrations_at_its_top": {"method": "r²SCAN+rVV10, harmonic, with imaginary wavenumbers written as negative", "moving_atoms": "C6H8O", "zero_point_energy_less_the_reactants_eV": -0.01, "wavenumbers_per_cm": [3520, 3190, 3148, 3119, 3062, 3028, 3001, 1578, 1402, 1358, 1346, 1322, 1277, 1213, 1200, 1183, 1121, 1090, 991, 982, 941, 886, 844, 833, 832, 804, 770, 717, 711, 691, 614, 601, 567, 534, 506, 404, 370, 345, 334, 294, 242, 204, 154, 150, -1069]}, "positions_Å": {"the saddle": "W73 7.46 3.27 12.76; W74 7.33 5.99 12.59; W76 10.22 1.60 12.64; W77 10.08 4.38 12.68; W81 12.74 2.72 12.68; W82 12.53 5.43 12.56; C85 9.31 5.23 14.72; C86 10.29 4.20 14.86; C87 9.91 2.84 14.46; C88 8.53 2.42 14.77; C89 7.54 3.42 14.97; C90 7.89 4.79 14.62; H91 9.51 6.22 15.15; H92 11.27 4.41 15.28; H93 8.36 1.45 15.21; H94 6.61 3.18 15.47; H95 7.15 5.53 14.95; O129 12.37 2.23 14.78; H130 11.18 2.26 14.75; H131 12.60 1.29 14.91", "the surface after the step": "W73 7.53 3.27 12.60; W76 10.21 1.61 12.71; W77 10.00 4.40 12.60; W81 12.67 2.77 12.70; W82 12.49 5.45 12.57; O129 11.50 2.05 14.35; H131 11.86 1.22 14.73"}}], "rates": {"about": "Rates are by transition-state theory, from each named method's energies on r²SCAN+rVV10's structures, with a value for each temperature. The spread is the range of the methods' logarithms. rev-vdW-DF2 and optB88-vdW are close kin, so their agreement shows little. Gases are ideal, with their translation, rigid rotation, symmetry number and spin. Calculated vibrations are r²SCAN+rVV10's harmonic ones, of the whole molecule and of the surface's light atoms that it engages. A small imaginary one counts as real, and any under 50 cm⁻¹ is raised to that. Every site is taken to cover 0.2 nm², to match the calculated one, to ignore its neighbours and to trap each molecule that strikes it while it's empty. Desorption follows from that by detailed balance. “At once” marks a constant over kT/h, about 10¹³ s⁻¹, where this theory fails and no spread is given. A reaction's rate is how fast an unreacted site is converted for good, if that were its only reaction. A layer's group that leaves as a molecule counts as lost only once it's in the gas. The rate includes the wait for a molecule, so it can't exceed the collisions, and methods that all reach that limit may still differ on the barrier. Tunnelling, other conformers and a weakly bound molecule's free gliding are left out, so the spread isn't the whole error. These are single steps on an ideal face, and not rates of growth.", "celsius": [150, 250, 350, 450], "gas_pressure_Pa": 10, "log10_collisions_with_a_site_per_second": [4.8, 4.7, 4.7, 4.7], "the_whole_molecule": {"vibrations": "calculated", "entropy_of_adsorption_J_per_mol_K_at_250_C_and_1_bar": -160, "desorption": {"log10_rate_constant_per_second": {"r²SCAN+rVV10": ["at once", "at once", "at once", "at once"], "rev-vdW-DF2": ["at once", "at once", "at once", "at once"], "optB88-vdW": ["at once", "at once", "at once", "at once"]}}, "log10_share_of_sites_taken_if_it_did_not_react": {"r²SCAN+rVV10": [-8.3, -9.1, -9.6, -10.0], "rev-vdW-DF2": [-9.6, -10.1, -10.5, -10.7], "optB88-vdW": [-9.9, -10.4, -10.7, -10.9], "spread": [1.6, 1.3, 1.1, 0.9]}}, "reactions": [{"equation": "C₆H₅* + H₂O → C₆H₆ + OH*", "vibrations": "calculated", "over_its_transition_state_from_the_bound_molecule": {"log10_prefactor_per_second_at_250_C": 12.8, "arrhenius_activation_energy_eV_at_250_C": {"r²SCAN+rVV10": 0.02, "rev-vdW-DF2": 0.01, "optB88-vdW": 0.02}, "log10_rate_constant_per_second": {"r²SCAN+rVV10": [12.5, 12.6, 12.6, 12.6], "rev-vdW-DF2": [12.6, 12.7, 12.7, 12.7], "optB88-vdW": [12.5, 12.6, 12.6, 12.6], "spread": [0.1, 0.1, 0.1, 0.1]}}, "log10_reverse_rate_constant_per_second": {"r²SCAN+rVV10": [7.3, 8.3, 9.1, 9.6], "rev-vdW-DF2": [7.6, 8.6, 9.3, 9.8], "optB88-vdW": [6.6, 7.8, 8.6, 9.2], "spread": [1.0, 0.8, 0.7, 0.6]}, "desorption_of_its_by_product": {"log10_prefactor_per_second_at_250_C": 17.7, "arrhenius_activation_energy_eV_at_250_C": {"r²SCAN+rVV10": 1.47, "rev-vdW-DF2": 1.12, "optB88-vdW": 0.85}, "log10_rate_constant_per_second": {"r²SCAN+rVV10": [0.2, 3.6, 5.9, 7.4], "rev-vdW-DF2": [4.4, 7.0, 8.7, 9.9], "optB88-vdW": [7.5, 9.5, 10.8, 11.7], "spread": [7.3, 5.9, 4.9, 4.3]}}, "log10_chance_that_a_colliding_molecule_reacts_before_it_leaves": {"r²SCAN+rVV10": [-7.6, -6.0, -4.9, -4.2], "rev-vdW-DF2": [-4.9, -3.8, -3.1, -2.9], "optB88-vdW": [-2.2, -2.6, -2.8, -3.0], "spread": [5.4, 3.4, 2.1, 1.3]}, "log10_rate_per_site_per_second": {"r²SCAN+rVV10": [-2.8, -1.3, -0.2, 0.5], "rev-vdW-DF2": [-0.1, 1.0, 1.5, 1.8], "optB88-vdW": [2.5, 2.1, 1.9, 1.7], "spread": [5.3, 3.4, 2.1, 1.3]}}]}, "notes_on_the_results": {"doubts": ["The layer is crowded, in that its weakest molecule gains 0.5 eV less than a lone one in r²SCAN+rVV10. Any one molecule's loss can relieve that, so a fast loss may only thin the layer.", "The face has rearranged under the bound molecule, in that 5 of its W–C bonds parted. The binding includes that, and no barrier to it was searched for."]}, "run_times": ["r²SCAN+rVV10 relaxation, with the learned potential PET-MAD choosing the steps, 5 runs (119 to 131 atoms): 195 to 1,128 s each on 16 vCPUs (AMD EPYC, Intel Xeon).", "r²SCAN+rVV10 single point, with a search for lower electronic states, 8 runs (119 to 131 atoms): 942 to 2,825 s each on 16 vCPUs (AMD EPYC, Intel Xeon).", "r²SCAN+rVV10 relaxation of a molecule in the DFT code, with the learned potential PET-MAD choosing the steps, 2 runs (3 to 12 atoms): 14 to 35 s each on 8 vCPUs (AMD EPYC, Intel Xeon).", "r²SCAN+rVV10 single point of a molecule in the DFT code, with a search for lower electronic states, 2 runs (3 to 12 atoms): 15 to 51 s each on 8 vCPUs (AMD EPYC).", "search for the step's paths with the learned potential PET-MAD and D3(BJ) (131 atoms): 3,185 s on 32 vCPUs (Intel Xeon).", "r²SCAN+rVV10 search for saddles and their ends in the DFT code, with the learned potential PET-MAD choosing the steps (131 atoms): 5,460 s on 16 vCPUs (Intel Xeon).", "anneals by molecular dynamics, and relaxations with a learned potential, and not DFT (119 atoms): 66 s on one shared H100.", "rev-vdW-DF2 single point of a molecule in the DFT code, with a search for lower electronic states, 2 runs (3 to 12 atoms): 9 to 21 s each on 8 vCPUs (AMD EPYC).", "optB88-vdW single point of a molecule in the DFT code, with a search for lower electronic states, 2 runs (3 to 12 atoms): 16 to 20 s each on 8 vCPUs (AMD EPYC).", "RPBE single point of a molecule in the DFT code, with a search for lower electronic states, 2 runs (3 to 12 atoms): 6 to 11 s each on 8 vCPUs (AMD EPYC).", "rev-vdW-DF2 single point, with a search for lower electronic states (128 atoms): 1,073 s on 16 vCPUs (Intel Xeon).", "optB88-vdW single point, with a search for lower electronic states (128 atoms): 752 s on 16 vCPUs (Intel Xeon).", "RPBE single point, with a search for lower electronic states (128 atoms): 2,100 s on 16 vCPUs (Intel Xeon).", "rev-vdW-DF2 single points on 4 structures in the DFT code, with a search for lower electronic states (131 atoms): 2,292 s on 16 vCPUs (Intel Xeon).", "optB88-vdW single points on 4 structures in the DFT code, with a search for lower electronic states (131 atoms): 4,797 s on 16 vCPUs (Intel Xeon).", "RPBE single points on 4 structures in the DFT code, with a search for lower electronic states (131 atoms): 5,436 s on 16 vCPUs (Intel Xeon).", "r²SCAN+rVV10 force constants by finite differences in the DFT code, 9 runs (119 to 131 atoms): 601 to 3,820 s each on 16 vCPUs (AMD EPYC, Intel Xeon).", "r²SCAN+rVV10 force constants by finite differences in the DFT code, 2 runs (3 to 12 atoms): 57 to 409 s each on 8 vCPUs (AMD EPYC, Intel Xeon)."]}